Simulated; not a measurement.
{"formula": "CdZn4Se5", "space_group": "I-4m2", "property": "barrier to an ion's migration", "of": {"ion": "Zn", "charge": 2, "mechanism": "vacancy", "path": "the easiest that leads in all three directions"}, "method": {"name": "r²SCAN in a supercell, on paths from nudged elastic bands in the learned potential PET-MAD", "program": "The DFT code, with UPET 0.3.1 and ASE 3.30 for the paths", "known_error": "For doubly charged ions in crystals without moments we have compared only four barriers with measurements, which plain r²SCAN missed by 0.1 to 0.3 eV, three of them too low."}, "notes": ["The barrier is the least energy, above the lowest form of one isolated vacancy, at which the hops that were found join into one network in three directions. The energy to make the vacancy, its binding to other defects, and zero-point motion are left out.", "The supercell has 90 atoms and repeats every 12.2 Å, with the crystal's lattice held. The vacancy is made by removing Zn²⁺, against a uniform background charge, so no polaron goes with it.", "The potential's own figures and the size corrections come from structures that the learned potential PET-MAD relaxed and DFT didn't. The potential was trained on r²SCAN, and has no notion of charge.", "Each energy has its own size correction, for the strain between the defect and its periodic copies, which the potential finds in a cell of 180 atoms. By a sum over point charges, the charge's interaction with its copies makes the barrier too high by about 0.7 eV divided by the static permittivity, which wasn't calculated.", "An element's sites are numbered in the order in which the structure lists them.", "The search follows a limited number of forms and hops, and can miss a lower path.", "Fixed settings of the search for hops, unless a run says otherwise: BFGS relaxes the defect's forms to 0.015 eV/Å or for 150 steps, whichever comes first. Each hop is first relaxed halfway along, in up to 5 of the roomiest ways past the atoms in between. Only hops that may bear on a barrier, and a few more, get a band, by one of those ways. Another way gets one only if its middle lies below that band's top, so a lower way can be missed. A band starts with 5 to 9 images between its ends, and has springs of 1 eV/Å² and the improved tangent. FIRE moves it to 0.3 eV/Å or for 25 steps, and then, with its top image climbing and looser limits for the others, to 0.04 eV/Å or for 80 steps. A band that passes a resting place is split there. A top image that hasn't settled is then moved on its own, by BFGS. A hop is given up if its ends relax to other places, if over 0.12 eV/Å is left on its top image, or if an atom jumps over 2.2 Å between images. In a larger cell BFGS relaxes each form and saddle to 0.01 eV/Å or for 110 steps, with a saddle kept from moving along its unstable mode, or along its band if none is found. It counts as lost there if its fastest atom's distance to one of its 4 nearest neighbours changes by over 0.3 Å. Any band still running 120 minutes into the search is stopped, and so is any relaxation at 180 minutes.", "Fixed settings of the denser bands in PET-MAD: up to 12 hops that still have no saddle, and may decide the easiest path or the barrier that was asked for, get such bands from two starts, and keep the lower. Those have 7 to 35 images between their ends, whatever number the run has set, and springs of 5 eV/Å². FIRE moves them whole for up to 250 steps, and only then do their top images climb, by BFGS. They are given up 220 minutes into the search, and in this potential the search's other two limits on time are 180 minutes longer than usual.", "Fixed settings of DFT's correction of a hop: it takes up to 10 quasi-Newton steps, which start from the potential's force constants and move no atom over 0.2 Å. They end once the next is predicted to change the energy by under 0.02 eV, or 0.06 after the last that is allowed, and that change is added. A saddle whose first forces reach 0.15 eV/Å (rms) is also tested by a step off it, if any step is left.", "The remaining notes are on the crystal's structure and ground state.", "The gap in r²SCAN is typically 20 to 30% too narrow, by our tests."], "caution": "Some of these results are doubtful; see the notes after them.", "structure": {"cell": {"a": 4.057, "c": 28.986}, "sites": [["Cd", "2a", 0, 0, 0], ["Zn", "4e", 0, 0, 0.2019], ["Zn", "4e", 0, 0, 0.3944], ["Se", "2c", 0, 0.5, 0.25], ["Se", "4f", 0, 0.5, 0.0578], ["Se", "4f", 0, 0.5, 0.6537]], "relaxed_in": "r²SCAN", "starting_structure": "a calculated one from the Materials Project"}, "values": {"barrier_in_all_three_directions_by_its_own_sites_alone_eV": 2.01, "hops_calculated_in_DFT": [{"between": "Zn2 and Zn2", "length_Å": 6.12, "direction": "along c", "saddle_above_the_lowest_form_eV": 2.01}], "energy_above_the_lowest_form_eV": {"Zn2": 0.0, "Zn1": 0.06}, "neighbours_of_the_moving_ion": {"at_the_limiting_saddle": "4 Se at 2.51 to 2.54 Å and 4 Cd at 3.07 Å", "nearest_other_atom_there": "Se at 4.72 Å", "nearest_Se_there_had_they_not_moved": "2.60 to 2.66 Å", "nearest_Se_when_it_is_on_its_lattice_site": "4 at 2.46 Å"}, "size_correction_in_the_barrier_eV": -0.05, "by_the_learned_potential_alone": {"barrier_in_all_three_directions_by_its_own_sites_alone_eV": 2.22, "energies_along_the_limiting_hop_without_size_correction_eV": [0.0, 0.32, 1.12, 1.84, 2.23, 2.27, 2.25, 1.91, 1.19, 0.36, 0.0], "limiting_hop_bows_by_Å": 0.0}}, "ground_state": {"method": "r²SCAN", "program": "dft", "energy_above_hull_meV_per_atom": 9, "magnetic_order": "none"}, "notes_on_the_results": {"notes": ["Only hops between Zn's own sites were tried, and the limiting one is 6.12 Å long, while Cd has like sites 4.19 Å from them. A path by way of those is probably lower, so this needn't be Zn's real barrier. In three zinc-blende alloys, an ion's barrier by such long hops was 1.7 to 2.3 times that by short ones, at a composition where it had most of the sites.", "As the potential relaxes it, without DFT, the vacancy is lowest at Zn2. It is 0.05 eV higher at Zn1.", "For the lowest vacancy and the other form, DFT's energy is that of a structure which the potential relaxed and DFT didn't, since DFT's forces on it were already small. The path also needs 2 other kinds of hop, with lower saddles, which this calculation left to the potential. The search tries no hop longer than 6.3 Å, and the 2.01 eV hop is nearly that long, so it may have missed a lower path.", "On the potential's vacancy and saddle, r²SCAN found forces of 0.04 eV/Å (rms). Relaxing the saddle in r²SCAN moved atoms by up to 0.07 Å. That took 1 step for the saddle.", "Of 10 candidate hops, the potential has a finished band for each. With no correction for the cell's size, it has the limiting hop's top at 2.27 eV. The lowest hops that this calculation left to the potential are one from Zn2 to Zn1, of 4.00 Å, with its top at 1.29 eV; one from Zn2 to Zn2, of 4.06 Å along a, at 1.32 eV; one from Zn1 to Zn1, of 4.00 Å, at 1.34 eV.", "The easiest path, which crosses the crystal along a, or along a like direction in a separate row, takes 1.19 eV, by a calculation that rests partly on structures which only the potential relaxed.", "In the supercell the potential has 1.32 eV for the saddle that limits its own easiest path, and on the same structures, with no atom moved, a second potential, PET-OMat, has 1.19 eV.", "The remaining notes are on the crystal's structure and ground state.", "Learned potentials relaxed some other structures of this formula and put them higher, and DFT didn't calculate them, so one may still be lower."]}, "run_times": {"this_property": ["The learned potential PET-MAD, relaxations and nudged elastic bands for a vacancy's hops, then single points of the smaller cell in PET-OMat (89 atoms, at least 10 paths, minima and saddles relaxed again with 179 atoms): 8.5 min on 16 vCPUs (Intel Xeon).", "The learned potential PET-MAD, finite-difference Hessian to precondition DFT's steps, 3 runs (89 atoms): 55 to 61 s each on 4 vCPUs (Intel Xeon), summing to 2.9 min.", "r²SCAN single point, 4 runs (89 atoms, 1 k-point, charged cell): 21 to 25 s each on 16 vCPUs (AMD EPYC), summing to 93 s.", "Together these used 2.9 vCPU-hours."]}}